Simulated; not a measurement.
{"formula": "Mo2Co", "space_group": "I4/mcm", "property": "optical response and colour of a metal", "method": {"name": "r²SCAN", "program": "dft", "known_error": "In our tests on 21 metals, its reflectance near 633 nm missed the measured one by 4 percentage points in the median, but by 19 to 28 in copper, TiN and AuAl₂, and in an earlier test by 38 in VN."}, "notes": ["The spectrum is that of independent particles, without local fields or spin–orbit coupling. The free electrons' damping isn't calculated, but taken as 0.1 eV. The transitions between bands are smeared by 0.1 eV, and their lifetimes, which would smooth peaks and dips, are left out.", "A reflectance is a flat surface's at normal incidence, and the colour is that of its mirror reflection in daylight. They and ε are means over polarisations. The film is free-standing and has that mean ε, and the sunlight is AM1.5G. The sphere is far smaller than the wavelength, and a value for a range is a mean over photon energy. The dip is the lowest clear local minimum from 390 to 750 nm, and its place is only rough.", "These are the figures of the magnetic order that is given, and can change much with that order. The plasma energy and colour can be far off if the moments are false.", "The lowest plasmon is taken as the first energy at which ε₁ rises through zero with an ε₂ under 2, or under 5 if that zero is sharp. The strongest peak of energy loss can lie far higher. Over 8 eV ε₁ often grazes zero, so the plasmon can be many eV wide, and another zero could have counted. Its energy hasn't been tested against measurement.", "The remaining notes are on the crystal's structure and ground state.", "r²SCAN puts the magnetic metals Cr, Fe and Co too low in energy beside many of their compounds, so one that has been made can seem unstable, most of all where that element is among its competing phases."], "caution": "The crystal's structure or ground state is in some doubt; see the notes after the results.", "structure": {"cell": {"a": 5.901, "c": 4.789}, "sites": [["Mo", "8h", 0.1567, 0.6567, 0], ["Co", "4a", 0, 0, 0.25]], "relaxed_in": "r²SCAN", "starting_structure": "a calculated one from the Alexandria database"}, "values": {"unscreened_plasma_energy_of_free_electrons_eV": 3.56, "least_unscreened_plasma_energy_over_polarisations_eV": 3.38, "polarisation_of_plasmon_and_onset": "along c", "lowest_plasmon_eV": 10.33, "interband_onset_eV": null, "reflectance_percent": {"450 nm": 59, "550 nm": 60, "633 nm": 62, "650 nm": 62}, "permittivity_at_633_nm": {"ε1": 3.9, "ε2": 37}, "dip_in_reflectance": {"wavelength_nm": 410, "reflectance_percent": 58}, "interband_ε2": {"0.5 eV": 84, "0.75 eV": 58, "1 eV": 50, "1.25 eV": 46, "1.5 eV": 44, "2 eV": 36, "3 eV": 29, "5 eV": 12}, "colour_CIELAB": {"L*": 82, "a*": 0, "b*": 1, "C*": 1}, "sunlight_absorbed_by_an_opaque_piece_percent": 37, "daylight_through_a_10_nm_film_percent": 12, "width_of_hyperbolic_range_eV": 0.0, "absorption_of_a_small_sphere_in_water_um2_per_um3": {"400 to 700 nm": 7.9, "700 to 1350 nm": 2.9}, "mean_interband_ε2_from_800_to_2500_nm": 54}, "ground_state": {"method": "r²SCAN", "program": "dft", "energy_above_hull_meV_per_atom": 126, "magnetic_order": "antiferromagnetic"}, "notes_on_the_results": {"notes": ["The free electrons' plasma energy is 3.56 eV (3.4 across c and 3.9 along c). The plasmon is given for light polarised along c, where the crystal conducts best. That polarisation's ε₁ first rises through zero at 0.75 eV, but with an ε₂ of 60 that is too damped to count as a plasmon. The lowest zero that is sharp, or has little loss, is the plasmon at 10.33 eV.", "For light polarised along c, the ε₂ of the transitions between bands is already over 1 at 0.3 eV, the lowest energy that is looked at, so no onset is given. A clear window, in which it stays under 1 just above the plasmon, is looked for only where the plasmon lies under 5 eV.", "At 633 nm, by axis, ε is 7.3 + 37i across c and −2.9 + 36i along c. Depending on the polarisation, it reflects 61% across c and 64% along c, a contrast of 4 points by the unrounded values.", "The absorption of a small sphere of it in water has no strong, clear peak between 0.5 and 5 eV, but rises to 32 μm² per μm³ by 5 eV. The sphere's plasmon needs ε₁ near −3.5 and a small ε₂.", "From 1.72 eV to 2.32 eV, ε₁ is negative for one polarisation and positive for another, and that is the widest of several such stretches. But to count as hyperbolic it has to be larger in size than ε₂ in both, and no such range is 0.05 eV wide. Within that stretch it comes nearest at 2.04 eV, where ε is 6.7 + 36i across c and −3.0 + 34i along c.", "The remaining notes are on the crystal's structure and ground state.", "DFT often gives a metal weak moments that the real one lacks, so this one's may not be real."]}, "run_times": {"this_property": ["r²SCAN single point with independent-particle optics (12 atoms, 648 k-points, 324-point k-mesh for the optics, 204 bands, k·p interpolation between the k-points, spin-polarised): 1.7 min on 16 vCPUs (AMD EPYC)."]}}